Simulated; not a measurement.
{"formula": "Rh3InSnS2", "space_group": "R-3m", "property": "refractive index and optical absorption", "method": {"name": "r²SCAN with spin–orbit coupling, by independent particles, with the shift that would give HSE06's gap without the coupling, and without excitons, local fields or phonons", "program": "dft", "known_error": "In our tests it missed 15 measured gaps of compounds of Tl, Pb or Bi by 0.4 eV on average, mostly too low, and eight refractive indices were 4% too high."}, "notes": ["Each transition is smeared by 0.1 eV, which limits how well an onset is placed.", "The onsets share the error of HSE06's gap. In our tests on 13 compounds of Ru, Rh or Os without moments, to which it gave under 2.3 eV, HSE06's gap was always wider than the measured one, by 0.35 eV on average.", "The remaining notes are on the crystal's structure and ground state.", "The ground state's two gaps alone don't show whether spin–orbit coupling has inverted the bands.", "With spin–orbit coupling a gap in r²SCAN is usually too narrow, unless the bands are inverted, so it needn't be nearer the real one than the gap without."], "caution": "The crystal's structure or ground state is in some doubt; see the notes after the results.", "values": {"refractive_index_at_long_wavelengths": 5.46, "electronic_permittivity": 29.8, "refractive_index_at_589_nm": 2.89, "refractive_index_at_589_nm_by_polarisation": {"across c": 2.91, "along c": 3.3}, "birefringence_at_long_wavelengths": 1.679, "birefringence_at_589_nm": 0.392, "abbe_number": null, "onset_of_direct_absorption_at_1_per_μm_eV": 0.53, "onset_above_band_gap_eV": 0.22, "onset_of_direct_absorption_at_10_per_μm_eV": 0.8, "direct_absorption_at_589_nm_per_μm": 70, "efficiency_of_an_ideal_solar_cell_0.5_μm_thick_by_direct_absorption_percent": 5.3}, "structure": {"cell": {"a": 5.614, "c": 13.685}, "sites": [["Rh", "9d", 0.5, 0, 0.5], ["In", "3a", 0, 0, 0], ["Sn", "3b", 0, 0, 0.5], ["S", "6c", 0, 0, 0.2856]], "relaxed_in": "r²SCAN", "starting_structure": "a calculated one from the Open Quantum Materials Database"}, "ground_state": {"method": "r²SCAN", "program": "dft", "energy_above_hull_meV_per_atom": 0, "magnetic_order": "none"}, "notes_on_the_results": {"notes": ["Every transition is moved up by 0.07 eV, which without the coupling would make the least direct gap 0.43 eV, as in HSE06. The coupling narrows r²SCAN's least direct gap by 0.12 eV, to 0.24 eV, which the shift makes 0.31 eV. The band gap is taken as 0.31 eV too, since the change in r²SCAN's would leave the one in HSE06 at 0.33 eV, above that direct gap.", "Some polarisation reaches 1 per μm at 0.45 eV, and at 0.72 eV all of them do, a spread of 0.27 eV. By axis, it is first reached at 0.45 eV across c and 0.72 eV along c.", "Up to 7 eV, the mean ε₂, smoothed by 0.1 eV, has a peak of 33 at 1.5 eV.", "Light of 589 nm lies above the direct gap, so the index there is the real part of a complex one, which we haven't tested and which can change fast with the wavelength. The mean index doesn't rise from 656 nm to 486, where it is 3.93 and 2.88, so it has no Abbe number.", "Sunlight (AM1.5G) offers 68.8 mA/cm² above the band gap of 0.31 eV, of which a film 500 nm thick on a mirror, with no reflection at its front, absorbs 65.6. With only the radiative loss of a perfect absorber with that gap, a film's efficiency would be 5.3%.", "Without the coupling, by the same functional and shift, absorption would reach 1 per μm at 0.53 eV, which is 0.10 eV above its band gap of 0.43 eV; the spread between polarisations would be 0.23 eV; at 589 nm the absorption would be 70 per μm and the index 2.82; a film's efficiency would be 11.0%.", "The remaining notes are on the crystal's structure and ground state.", "In r²SCAN, a gap as narrow as this crystal's is often half the real one, or less."]}, "run_times": {"this_property": ["r²SCAN single point (7 atoms, 4×4×4 k-mesh): 7 s on 4 vCPUs (AMD EPYC).", "HSE06 single point with band energies, 2 runs (7 atoms, 5×5×5 k-mesh): 26 s (bands at 7 k-points) and 27 s (bands at 3 k-points) on 16 vCPUs (AMD EPYC).", "HSE06 single point (7 atoms, 5×5×5 k-mesh): 13 s on 16 vCPUs (AMD EPYC).", "r²SCAN+SOC single point with band energies (7 atoms, 5×5×5 k-mesh, with a search for the band edges over many further k-points): 7 s on 16 vCPUs (AMD EPYC).", "r²SCAN+SOC single point with independent-particle optics (7 atoms, 6×6×6 k-mesh, 24×24×24 k-mesh for the optics, 172 bands): 11 min on 16 vCPUs (AMD EPYC).", "r²SCAN single point with independent-particle optics (7 atoms, 6×6×6 k-mesh, 24×24×24 k-mesh for the optics, 86 bands): 49 s on 16 vCPUs (AMD EPYC).", "r²SCAN single point with independent-particle optics (7 atoms, 7×7×7 k-mesh, 86 bands, k·p interpolation between the k-points): 39 s on 4 vCPUs (AMD EPYC).", "Together these used 3.6 vCPU-hours."]}}